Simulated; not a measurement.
{"material": "ZnO with Li on 25% of the cation sites and Ga on 25% of the cation sites, stress-free", "series": ["ZnO with 12 Li on cation sites and 12 X on cation sites, in a cell of 48 formula units, stress-free: the element X changes", "ZnO with n Li on cation sites and n Ga on cation sites, in a cell of 48 formula units, stress-free: the number n changes"], "method": "Plane-wave PAW DFT in our DFT code, with static nuclei, in a neutral periodic cell of 48 formula units, Zn24Li12Ga12O48. Structures were searched with the learned potential PET-MAD, which also proposed the steps, and relaxed on r²SCAN+rVV10's forces at the k-point (¼, ¼, ¼). Values in r²SCAN, PBEsol and LDA are each relaxed again in that functional, on its own lattice, and HSE06's are single points on the r²SCAN+rVV10 structures. Energies, gaps and charges are taken on four k-points that include Γ, after a search for lower electronic states, which also tries spin in the main method, and in the others if the gap is narrow. A gap is between the last filled and the first empty level there, a defect's included. The smooth cutoff is centred at 570 eV, or 510 eV in HSE06. The cell's size and c/a are free, and it keeps its hexagonal shape. The cations are in one fixed quasi-random arrangement. Coordinations are Hoppe's effective ones, with their weighted bond lengths. The dopants' and vacancies' sites aren't searched again in the reversed state, so it can differ in energy. Uniform reversal is a climbing elastic band on which the columns of atoms along c are held in step. The atoms are otherwise free. A barrier is its top over the starting state. That top wasn't tested for a second unstable direction, so a lower way may lie beside it. The polarisation is half the charge that a reversal moves along c, by Berry phases. Those phases, and the images' and the reversed state's energies, are at (¼, ¼, ¼). The steepest slope is the field along c at which the band's own path would run downhill throughout. Nothing is relaxed in a field, so it only estimates the intrinsic coercive field. Real films switch by nuclei and moving walls, at lower fields. The free path holds no atoms, and its barrier depends on the cell's size. It was searched with PET-MAD, on which its way between the saddles rests. The other methods have only the saddle that is highest in the main one.", "known_errors": ["The checks against measurements give mean differences, for r²SCAN+rVV10 unless another method is named. Our marks were set beforehand. A value's is in brackets, and changes between compositions or stresses have to be within 50% of their size, with 80% going the right way.", "The polarisation, against the remanent one of AlScN, AlBN, AlYN, AlGdN, GaScN and ZnMgO films: 7% off on 15 values (mark 10%); the changes are 37% off; 6 of 6 go the right way. This met our marks.", "The steepest slope of a uniform reversal's energy against its polarisation, in stress-free cells, against alloy films' coercive fields: 4.0 times as large on 9 values (mark 50%). This missed our marks. In clamped AlScN it's 6 times. Films switch by nuclei and moving walls.", "That slope's relative changes, against those of coercive fields: the changes are 39% off; 12 of 14 go the right way. This met our marks.", "Barriers have no measured values. Other dopants weren't checked, nor the effects of vacancies.", "VASP's r²SCAN+rVV10 differs by 1% on 6 barriers (of 228 meV per formula unit on average).", "In undoped crystals, on 24 barriers (of 409 meV per formula unit on average), the differences from the RPA are 3% for r²SCAN+rVV10, 4% for r²SCAN, 8% for PBEsol, 4% for LDA and 2% for HSE06.", "The free path is searched twice, the second time harder, and the lower sound one is kept. ", "Our DFT code warns that the Berry phases' mesh is coarse, but 2×2×4 k-points changed 7 polarisations by 0.2% at most.", "Another quasi-random arrangement of the dopants changed 12 uniform barriers by 4% on average, and 19 meV per formula unit at most."], "starting_state": {"r²SCAN+rVV10": {"a_A": 3.186, "c_A": 5.098, "c_over_a": 1.6, "mean_u": 0.3799, "least_and_most_buckling_of_a_column_A": [0.55, 0.7], "volume_per_cation_site_A3": 22.41, "by_element": {"Zn": {"coordination": 3.8, "bond_A": 1.956, "bader_charge_e": 1.28}, "Li": {"coordination": 3.8, "bond_A": 1.942, "bader_charge_e": 0.89}, "Ga": {"coordination": 3.8, "bond_A": 1.853, "bader_charge_e": 1.9}, "O": {"coordination": 3.8, "bond_A": 1.925, "bader_charge_e": -1.34}}}, "gap_eV": {"r²SCAN+rVV10": 1.13, "HSE06": 2.24}}, "uniform_reversal": {"by the layered hexagonal structure": {"motion": "Each buckled layer flattens, and buckles the other way.", "barrier_meV_per_formula_unit": {"r²SCAN+rVV10": 70.2, "r²SCAN": 79.3, "PBEsol": 76.7, "LDA": 72.6, "HSE06": 88.4}, "polarisation_uC_per_cm2": {"r²SCAN+rVV10": 85.0, "r²SCAN": 84.3, "PBEsol": 84.7, "LDA": 87.4}, "steepest_slope_as_a_field_there_and_back_MV_per_cm": {"r²SCAN+rVV10": [13.7, 13.0], "r²SCAN": [15.4, 15.2], "PBEsol": [14.6, 14.1], "LDA": [13.8, 13.0]}, "reversed_state's_energy_meV_per_formula_unit": {"r²SCAN+rVV10": 9.9, "r²SCAN": 9.0, "PBEsol": 9.0, "LDA": 9.7}, "r²SCAN+rVV10": {"anions'_mean_travel_against_the_cations_A": 1.196, "effective_charge_of_an_anion_over_that_travel_e": -1.99, "images": {"charge_switched_uC_per_cm2": [0.0, 5.8, 13.9, 25.5, 41.2, 61.2, 84.0, 109.9, 129.8, 145.4, 156.6, 164.5, 169.9], "energy_meV_per_formula_unit": [0.0, 5.6, 20.6, 40.8, 57.9, 67.2, 70.3, 68.3, 61.5, 47.2, 29.2, 15.1, 9.9], "largest_force_left_eV_per_A": 0.03}}, "top": {"r²SCAN+rVV10": {"a_A": 3.393, "c_A": 4.321, "c_over_a": 1.274, "mean_u": 0.4943, "least_and_most_buckling_of_a_column_A": [0.0, 0.23], "volume_per_cation_site_A3": 21.53, "by_element": {"Zn": {"coordination": 4.3, "bond_A": 2.009, "bader_charge_e": 1.31}, "Li": {"coordination": 4.1, "bond_A": 2.011, "bader_charge_e": 0.9}, "Ga": {"coordination": 4.3, "bond_A": 1.905, "bader_charge_e": 1.94}, "O": {"coordination": 4.2, "bond_A": 1.979, "bader_charge_e": -1.36}}}, "gap_eV": {"r²SCAN+rVV10": 0.91, "HSE06": 2.06}}}}, "lowest_free_path_found": {"search": "PET-MAD relaxed 10 paths, towards 1 reversed state. The one that was kept, by its r²SCAN+rVV10 top, began as the route by the layered hexagonal structure, taken by single columns. It has 18 high summits in PET-MAD, of which r²SCAN+rVV10 refined 1.", "barrier_meV_per_formula_unit": {"r²SCAN+rVV10": 46.9, "r²SCAN": 42.7, "PBEsol": 41.6, "LDA": 46.8, "HSE06": 36.9}, "r²SCAN+rVV10": {"barrier_eV_per_cell": 2.25, "barrier_over_the_lowest_uniform_one": 0.67, "columns_at_the_top": {"under a fifth of the way": 9, "on their way": 2, "over four fifths of the way": 13}}, "top": {"r²SCAN+rVV10": {"a_A": 3.211, "c_A": 5.117, "c_over_a": 1.594, "mean_u": 0.5214, "least_and_most_buckling_of_a_column_A": [-0.73, 0.68], "volume_per_cation_site_A3": 22.84, "by_element": {"Zn": {"coordination": 3.7, "bond_A": 1.949, "bader_charge_e": 1.28}, "Li": {"coordination": 3.7, "bond_A": 1.935, "bader_charge_e": 0.89}, "Ga": {"coordination": 3.9, "bond_A": 1.854, "bader_charge_e": 1.91}, "O": {"coordination": 3.7, "bond_A": 1.92, "bader_charge_e": -1.34}}}, "gap_eV": {"r²SCAN+rVV10": 1.03, "HSE06": 2.11}}}, "changes": {"from": "ZnO, stress-free", "the barrier to uniform reversal by the layered hexagonal structure, in meV per formula unit": {"r²SCAN+rVV10": -37.4, "r²SCAN": -39.5, "PBEsol": -45.0, "LDA": -51.8, "HSE06": -42.8, "methods_agree_on_the_sign": "yes"}, "the barrier on the lowest free path found, in meV per formula unit": {"r²SCAN+rVV10": -20.0, "r²SCAN": -19.2, "PBEsol": -18.2, "LDA": -20.4, "HSE06": -18.8, "methods_agree_on_the_sign": "yes"}, "the polarisation that reverses by the layered hexagonal structure, in μC/cm²": {"r²SCAN+rVV10": -0.4, "r²SCAN": -0.6, "PBEsol": -0.9, "LDA": -0.9, "methods_agree_on_the_sign": "yes"}}, "r²SCAN+rVV10_structure_at_the_top_by_the_layered_hexagonal_structure": {"cell_A": [[10.178, 0.0, 0.0], [0.0, 11.753, 0.0], [0.0, 0.0, 8.641]], "fractional_positions": {"Zn": "0.0091 0.9969 0.9838; 0.1699 0.2515 0.9815; 0.0086 0.9972 0.4568; 0.1701 0.2503 0.4610; 0.0122 0.1615 0.7195; 0.1831 0.4154 0.7311; 0.9998 0.6729 0.2187; 0.0080 0.5002 0.4710; 0.9933 0.6672 0.7235; 0.3234 0.1559 0.2248; 0.4958 0.4122 0.2153; 0.4896 0.2478 0.4923; 0.4909 0.9296 0.2082; 0.4930 0.9470 0.7328; 0.8396 0.2415 0.9691; 0.6650 0.9990 0.4672; 0.8399 0.2423 0.4697; 0.6688 0.1662 0.7220; 0.8365 0.4114 0.7168; 0.6586 0.4917 0.9548; 0.8320 0.9229 0.2050; 0.6609 0.4962 0.4836; 0.8330 0.7560 0.4669; 0.6768 0.6647 0.7286", "Li": "0.0151 0.1601 0.2209; 0.1702 0.4131 0.2161; 0.1713 0.9170 0.2212; 0.1710 0.9290 0.7203; 0.3195 0.0036 0.9600; 0.3243 0.0013 0.4815; 0.3226 0.1597 0.7158; 0.4940 0.4179 0.7253; 0.3324 0.4948 0.9998; 0.3336 0.6529 0.7309; 0.6682 0.9978 0.9728; 0.8343 0.7563 0.9737", "Ga": "0.0074 0.5001 0.9736; 0.1700 0.7540 0.9478; 0.1697 0.7555 0.4944; 0.4926 0.2499 0.9526; 0.4965 0.7538 0.9449; 0.3328 0.6689 0.2134; 0.3348 0.4985 0.4757; 0.4979 0.7548 0.4953; 0.6607 0.1695 0.2166; 0.8324 0.4185 0.2212; 0.6629 0.6666 0.2129; 0.8358 0.9219 0.7363", "O": "0.9977 0.9936 0.2212; 0.1674 0.2552 0.2183; 0.0023 0.1652 0.4716; 0.1724 0.4266 0.4633; 0.9930 0.9952 0.7162; 0.1659 0.2559 0.7200; 0.0025 0.1641 0.9661; 0.1654 0.4288 0.9727; 0.9878 0.5026 0.2072; 0.1738 0.7403 0.2204; 0.0088 0.6707 0.4676; 0.1664 0.9047 0.4743; 0.9962 0.5006 0.7342; 0.1695 0.7328 0.7196; 0.0124 0.6641 0.9717; 0.1640 0.9035 0.9639; 0.3274 0.9947 0.2142; 0.5039 0.2472 0.2097; 0.3337 0.1675 0.4660; 0.4959 0.4185 0.4553; 0.3284 0.0018 0.7228; 0.5117 0.2551 0.7304; 0.3397 0.1736 0.9717; 0.4964 0.4111 0.9794; 0.3384 0.5134 0.2336; 0.4988 0.7410 0.2208; 0.3361 0.6747 0.4601; 0.5051 0.9056 0.4668; 0.3398 0.5025 0.6891; 0.5037 0.7389 0.7190; 0.3356 0.6764 0.9800; 0.5121 0.9038 0.9698; 0.6661 0.0093 0.2207; 0.8177 0.2604 0.2165; 0.6645 0.1704 0.4530; 0.8363 0.4213 0.4529; 0.6745 0.0007 0.7155; 0.8338 0.2500 0.7191; 0.6599 0.1736 0.9826; 0.8398 0.4229 0.9830; 0.6743 0.5060 0.2188; 0.8213 0.7460 0.2218; 0.6535 0.6688 0.4550; 0.8315 0.9172 0.4805; 0.6742 0.5011 0.7186; 0.8318 0.7562 0.7151; 0.6497 0.6650 0.9822; 0.8329 0.9152 0.9575"}}, "run_times": ["one route's r²SCAN+rVV10 relaxations and elastic bands in our DFT code, with starts and steps from PET-MAD (96 atoms): 772 s on 8 vCPUs (AMD EPYC 9755).", "a search for paths with PET-MAD, and its r²SCAN+rVV10 saddles in our DFT code, 2 runs (96 atoms): 2,535 to 6,006 s each on 16 vCPUs (AMD EPYC 9755).", "r²SCAN+rVV10 single points in our DFT code, with a search for lower electronic states and Bader charges (96 atoms): 624 s on 8 vCPUs (AMD EPYC 9755).", "the phases, bands and saddle relaxed again in r²SCAN, in our DFT code, with steps from PET-MAD (96 atoms): 607 s on 8 vCPUs (AMD EPYC 9755).", "r²SCAN single points in our DFT code, with a search for lower electronic states (96 atoms): 138 s on 8 vCPUs (AMD EPYC 9755).", "the phases, bands and saddle relaxed again in PBEsol, in our DFT code, with steps from PET-MAD (96 atoms): 449 s on 8 vCPUs (AMD EPYC 9755).", "PBEsol single points in our DFT code, with a search for lower electronic states (96 atoms): 445 s on 8 vCPUs (AMD EPYC 9755).", "the phases, bands and saddle relaxed again in LDA, in our DFT code, with steps from PET-MAD (96 atoms): 442 s on 8 vCPUs (AMD EPYC 9755).", "LDA single points in our DFT code, with a search for lower electronic states (96 atoms): 349 s on 8 vCPUs (AMD EPYC 9755).", "HSE06 single points in our DFT code, with a search for lower electronic states (96 atoms): 85 s on one H100.", "r²SCAN+rVV10 single points in our DFT code, with a search for lower electronic states and Berry phases (96 atoms): 173 s on 8 vCPUs (AMD EPYC 9755).", "r²SCAN single points in our DFT code, with a search for lower electronic states and Berry phases (96 atoms): 167 s on 8 vCPUs (AMD EPYC 9755).", "PBEsol single points in our DFT code, with a search for lower electronic states and Berry phases (96 atoms): 175 s on 8 vCPUs (AMD EPYC 9755).", "LDA single points in our DFT code, with a search for lower electronic states and Berry phases (96 atoms): 161 s on 8 vCPUs (AMD EPYC 9755)."]}